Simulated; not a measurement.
{"formula": "AlSiPo", "space_group": "R-3m", "property": "orbital make-up of the electronic states", "method": {"name": "r²SCAN+rVV10, with Löwdin's projections of the states", "program": "our DFT code", "known_error": "In our tests on 61 crystals, our DFT code and VASP agreed within 0.05 eV on a centre and 1 point on a share nine times in ten, but another choice of orbitals often changes a share by 10 to 60% of itself, and typically moves a centre by 0.1 eV, or by 0.3 for an early metal's d and 0.7 for a metal's p."}, "notes": ["Our DFT code projects the states on free atoms' orbitals, made orthogonal by Löwdin's method, and our own script averages over energy, so counts and shares are approximate.", "A shell's centre is the mean energy of the middle 80% of its filled states, over all its element's atoms, and its marks are the means around their 10% and 90% points. Its count includes its share of the bonds, so a formally empty shell has one too.", "Energies are from the valence-band top, and states are counted down to −17 eV. A shell may have gaps between its marks, so its centre is a mean and needn't be a level. Weight in a distant band can pull a mark far out, and the centre too.", "The shares of the highest filled and the lowest empty state are means over any states that are degenerate with them. Those within 0.3 eV can differ, since a flatter band nearby can outweigh that state.", "These states are calculated without spin–orbit coupling, which would split Po 6p, and could mix or swap the make-up of the band edges.", "The remaining notes are on the crystal's structure and ground state.", "Nearly all the compounds of Po from which the hull is built are copies of like elements' compounds, so a missing competing phase is likelier than usual.", "The ground state's two gaps alone don't show whether spin–orbit coupling has inverted the bands.", "Without spin–orbit coupling, the gap in r²SCAN+rVV10 of a compound of Pb, Bi or Po can be far wider than the real one, as it is in PbTe and Bi₂Te₃.", "With spin–orbit coupling a gap in r²SCAN+rVV10 is usually too narrow, unless the bands are inverted, so it needn't be nearer the real one than the gap without."], "caution": "Some of these results are doubtful; see the notes after them.", "values": {"filled_shells": {"Al 3p": {"electrons_per_atom": 1.8, "centre_eV": -4.51, "lower_mark_eV": -13.1, "upper_mark_eV": -1.6}, "Si 3p": {"electrons_per_atom": 2.8, "centre_eV": -3.4, "lower_mark_eV": -7.6, "upper_mark_eV": -1.4}, "Po 6p": {"electrons_per_atom": 4.2, "centre_eV": -3.08, "lower_mark_eV": -5.8, "upper_mark_eV": -1.4}}, "shares_within_0.3_eV_of_the_valence_band_top_percent": {"Si 3p": 39, "Po 6p": 36, "Al 3p": 16, "the rest": 10}, "shares_within_0.3_eV_of_the_conduction_band_bottom_percent": {"Si 3p": 24, "Al 3p": 21, "Po 6p": 12, "the rest": 42}, "shares_of_the_highest_filled_state_percent": {"Si 3p": 38, "Po 6p": 37, "Al 3p": 15, "the rest": 9}, "shares_of_the_lowest_empty_state_percent": {"Al 3p": 26, "Si 3p": 17, "Po 6p": 14, "the rest": 42}}, "structure": {"cell": {"a": 4.064, "c": 35.884}, "sites": [["Al", "6c", 0, 0, 0.2443], ["Si", "6c", 0, 0, 0.1766], ["Po", "6c", 0, 0, 0.3835]], "relaxed_in": "r²SCAN+rVV10", "starting_structure": "a guess, made by putting other elements into another crystal's structure, with its cell estimated from like compounds, by learned potentials and a fit to DFT's volumes"}, "ground_state": {"method": "r²SCAN+rVV10", "program": "our DFT code", "energy_above_hull_meV_per_atom": 34, "magnetic_order": "none"}, "notes_on_the_results": {"notes": ["The rest of the states lies in shells that aren't named, such as most elements' outer s, or in no orbital, as between the atoms. At the conduction-band bottom it is so large that the named shells are a poor description."]}, "run_times": {"this_property": ["Our DFT code, r²SCAN+rVV10 single point with density of states (6 atoms, 7×7×7 k-mesh, 16×16×16 k-mesh for the density of states): 24 s on 16 vCPUs (Intel Xeon)."]}}